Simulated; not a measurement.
{"formula": "Sc5AsTe5", "space_group": "C2/m", "property": "surface energy and work function", "of": {"face": "(0 0 1)", "terminations": ["Te, with Sc at 0.17 Å and Te at 1.24 Å beneath it as cut", "Te, with Te at 1.26 Å and Sc at 1.43 Å beneath it as cut"]}, "method": {"name": "r²SCAN+rVV10 on a slab", "program": "dft", "known_error": "In our r²SCAN tests, work functions were 0.2 eV too low on average and up to 0.7 (37 faces of 16 crystals), and five elements' mean surface energies within 21% of measurement; compounds' are untested."}, "notes": ["The surface stress is rough: in our test on one face of a metal, it went from 0.8 to 1.9 N/m with the mesh and the thickness.", "The cut breaks 10.8 Sc–Te (2.85 to 3.01 Å) bonds per nm², for the two new faces together.", "The slab's two sides differ, so its energy and stress are their means, and any pair of numbers is in the order of the terminations.", "The slab is bare and stoichiometric. A learned potential (PET-OMat) chose its cut and starting positions, from which r²SCAN+rVV10 relaxed it, with its middle held. A reconstruction may have been missed, and no other thickness was tried.", "The values leave out spin–orbit coupling."], "structure": {"cell": {"a": 12.867, "b": 5.78, "c": 8.125, "beta": 108.64}, "sites": [["Sc", "2a", 0, 0, 0], ["Sc", "4i", 0.3434, 0, 0.1582], ["Sc", "4i", 0.3462, 0, 0.6857], ["As", "2b", 0, 0.5, 0], ["Te", "2d", 0, 0.5, 0.5], ["Te", "4i", 0.1644, 0, 0.8254], ["Te", "4i", 0.1709, 0, 0.3358]], "relaxed_in": "r²SCAN+rVV10", "starting_structure": "a calculated one from the Alexandria database", "slab": {"atoms": 22, "thickness_A": 15.4, "surface_cell": {"a": 5.78, "b": 7.05, "gamma": 114.2}}}, "values": {"mean_surface_energy_J_per_m2": 0.74, "work_function_eV": [3.28, 5.13], "mean_tensile_surface_stress_averaged_over_directions_N_per_m": 0.7, "outer_atoms_move_out_from_slab_middle_A": [{"Te": 0.13}, {"Te": 0.03}]}, "ground_state": {"method": "r²SCAN+rVV10", "program": "dft", "energy_above_hull_meV_per_atom": 44, "magnetic_order": "none"}, "notes_on_the_results": {"notes": ["Another cut of this face gives 0.69 J/m²."]}, "run_times": {"this_property": ["The learned potential PET-OMat, first guess at the structure, which DFT may not use (11 atoms): 14 s on 4 vCPUs (AMD EPYC).", "The learned potential PET-OMat, screening and relaxations of candidate slabs, 3 runs (at most 112 atoms): from 40 s (1 face) to 3.4 min (15 faces) on 16 vCPUs, summing to 5.1 min.", "r²SCAN+rVV10 relaxation in a fixed cell, 3 runs (cell with vacuum): from 51 s (44 atoms, 15 k-points, 5 steps) to 3.2 min (44 atoms, 24 k-points, 4 steps) on 16 vCPUs, summing to 5.5 min.", "r²SCAN+rVV10 relaxation in a fixed cell (22 atoms, 28 k-points, cell with vacuum, 4 steps): 5 s on one H100 GPU.", "r²SCAN+rVV10 single point, 5 runs: from 74 s (22 atoms, 432 k-points) to 3.6 min (44 atoms, 48 k-points, cell with vacuum) on 16 vCPUs, summing to 11 min.", "r²SCAN+rVV10 single point (11 atoms, 900 k-points): 4 s on one H100 GPU.", "r²SCAN+rVV10 single point, 2 runs: 97 s (11 atoms, 720 k-points) and 2.1 min (22 atoms, 60 k-points, cell with vacuum) on 4 vCPUs (AMD EPYC 9R45).", "Together these used 6.1 vCPU-hours and 9 s of an H100.", "These runs were for 4 cuts of its faces together."]}}